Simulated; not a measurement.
{"formula": "YSn3", "space_group": "I4/mmm", "property": "orbital make-up of the electronic states", "method": {"name": "r²SCAN, with Löwdin's projections of the states", "program": "our DFT code", "known_error": "In our tests on 61 crystals, our DFT code and VASP agreed within 0.05 eV on a centre and 1 point on a share nine times in ten, but another choice of orbitals often changes a share by 10 to 60% of itself, and typically moves a centre by 0.1 eV, or by 0.3 for an early metal's d and 0.7 for a metal's p."}, "notes": ["Our DFT code projects the states on free atoms' orbitals, made orthogonal by Löwdin's method, and our own script averages over energy, so counts and shares are approximate.", "A shell's centre is the mean energy of the middle 80% of its filled states, over all its element's atoms, and its marks are the means around their 10% and 90% points. Its count includes its share of the bonds, so a formally empty shell has one too.", "Energies are from the Fermi level, and states are counted down to −17 eV. A shell may have gaps between its marks, so its centre is a mean and needn't be a level. Weight in a distant band can pull a mark far out, and the centre too.", "Densities of states are of both spins, and are converged to about 5%, except beside narrow peaks and in dips. Those at the Fermi level are averaged over about 0.1 eV, so beside a steep edge they take in its tail.", "The rest of the states lies in shells that aren't named, such as most elements' outer s, or in no orbital, as between the atoms. Most metals' empty p shells aren't projected on, so their neighbours' counts and shares take in part of that weight.", "The d shell of Y is wide enough to take in part of the neighbours' states, so its weight in the filled states and at the Fermi level can be too high.", "These states are calculated without spin–orbit coupling, which would split Sn 5p.", "The remaining notes are on the crystal's structure and ground state.", "r²SCAN puts grey tin, the reference for Sn, about 0.1 eV per atom too far below white tin, the metal (against the real difference in Mehl et al., arXiv:2010.07168). So a metal's formation energy can be about 0.1 eV too high for each Sn atom, as our fit to measured intermetallics also finds, with a wide scatter. That changes its energy above the hull only where elemental Sn is a competing phase."], "caution": "The crystal's structure or ground state is in some doubt; see the notes after the results.", "values": {"filled_shells": {"Y 4d": {"electrons_per_atom": 2.3, "centre_eV": -2.52, "lower_mark_eV": -7.3, "upper_mark_eV": -0.4}, "Sn 5s": {"electrons_per_atom": 1.5, "centre_eV": -7.05, "lower_mark_eV": -9.9, "upper_mark_eV": -2.2}, "Sn 5p": {"electrons_per_atom": 2.5, "centre_eV": -3.06, "lower_mark_eV": -7.8, "upper_mark_eV": -0.6}}, "states_at_the_fermi_level_per_eV_per_atom": 0.57, "mean_states_per_eV_per_atom_in_ranges_from_the_fermi_level": {"−1.5 to 0 eV": 0.49, "−0.3 to 0 eV": 0.66, "0 to 0.3 eV": 0.56, "0 to 1.5 eV": 0.54}, "shares_at_the_fermi_level_percent": {"Sn 5p": 55, "Y 4d": 27, "Sn 5s": 13, "the rest": 4}, "states_at_the_fermi_level_per_eV_per_atom_of_its_element": {"Y 4d": 0.61, "Sn 5s": 0.1, "Sn 5p": 0.42}}, "structure": {"cell": {"a": 4.446, "c": 10.584}, "sites": [["Y", "2a", 0, 0, 0], ["Sn", "2b", 0, 0, 0.5], ["Sn", "4d", 0, 0.5, 0.25]], "relaxed_in": "r²SCAN", "starting_structure": "a calculated one from the Alexandria database"}, "ground_state": {"method": "r²SCAN", "program": "our DFT code", "energy_above_hull_meV_per_atom": 109, "magnetic_order": "none"}, "notes_on_the_results": {"notes": ["Within 1.5 eV of the Fermi level the density of states, per eV and atom and averaged over about 0.1 eV, is highest (0.66) at −0.15 eV. Within 1.5 eV of the Fermi level it is lowest (0.37) at −0.75 eV.", "The remaining notes are on the crystal's structure and ground state.", "Another structure of this formula, one built by analogy with a form of YGe₃, in space group Cmcm, lies 104 meV per atom below the crystal."]}, "run_times": {"this_property": ["Our DFT code, r²SCAN single point with density of states (4 atoms, 9×9×9 k-mesh, 16×16×16 k-mesh for the density of states): 33 s on 4 vCPUs (Intel Xeon)."]}}